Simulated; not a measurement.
{"formula": "LuBiO3", "space_group": "R-3", "property": "relaxed structure and formation energy", "method": {"name": "r²SCAN", "program": "dft", "known_error": "On oxides and halides in our tests, it missed measured formation enthalpies by 0.07 eV per atom and volumes by 1% on average. Its competing phases and elements may have used one too. Put on one zero, their energies agreed within 0.13 meV per atom in nine of ten, but about one magnetic run in fifty ended in another state."}, "notes": ["A learned potential took the relaxation's first steps, and DFT finished it. No distortion of lower symmetry was looked for, except any that an order of spins or orbitals brings, so the crystal may be unstable against one.", "The values with spin–orbit coupling rest on a further run, with no atom moved. All the others leave it out. In our tests on four compounds of Pb, formation energies lay 0.12 eV per atom below measured enthalpies on average without the coupling, and 0.03 below with it.", "The hull is built from a list of measured and predicted phases of these elements, in the same method. Most of those were relaxed by a learned potential and then loosely by DFT, which in a few left the potential's cell as it was.", "Without spin–orbit coupling, which lowers free atoms of Tl, Pb, Bi and Po, the cohesive energy is too high.", "The formation energy is relative to hcp Lu (ferromagnetic in r²SCAN, unlike the real metal; the moments lower that metal by about 25 meV per Lu atom), rhombohedral Bi and O₂ molecules.", "The relaxed crystal is itself among the listed phases, one from the Materials Project.", "With spin–orbit coupling a gap in r²SCAN is usually too narrow, so it needn't be nearer the real one than the gap without."], "values": {"formation_energy_eV_per_atom": -2.503, "energy_above_hull_meV_per_atom": 69, "cohesive_energy_eV_per_atom": 5.53, "band_gap_eV": 2.99, "gap_is_direct": true, "least_direct_gap_eV": 2.99, "density_g_per_cm3": 9.64, "volume_Å3_per_atom": 14.88, "magnetic_order": "none", "formation_energy_with_spin_orbit_eV_per_atom": -2.407, "band_gap_with_spin_orbit_eV": 2.73, "least_direct_gap_with_spin_orbit_eV": 2.73, "dimensions_of_bonding": 3, "is_polar": false, "nearest_neighbours_Å": {"Lu–O": 2.19, "Bi–O": 2.26}, "neighbours": {"Lu": "6 O (3 at 2.19 and 3 at 2.30 Å)", "Bi": "6 O (3 at 2.26 and 3 at 2.51 Å)", "O": "2 Lu at 2.19 and 2.30 Å and 2 Bi at 2.26 and 2.51 Å"}, "shortest_distances_of_other_pairs_Å": {"Lu–Bi": 3.2, "Lu–Lu": 3.5, "Bi–Bi": 3.5}, "lowest_mixture_of_other_formulas": [{"formula": "Bi2O3", "space_group": "P2_1/c", "share_of_atoms": 0.5, "formation_energy_eV_per_atom": -1.284, "structure_is_from": "the Materials Project"}, {"formula": "Lu2O3", "space_group": "Ia-3", "share_of_atoms": 0.5, "formation_energy_eV_per_atom": -3.86, "structure_is_from": "the Materials Project"}], "energy_above_that_mixture_meV_per_atom": 69}, "structure": {"cell": {"a": 5.924, "c": 14.685}, "sites": [["Lu", "6c", 0, 0, 0.1412], ["Bi", "6c", 0, 0, 0.359], ["O", "18f", 0.0459, 0.2942, 0.7478]], "relaxed_in": "r²SCAN", "before_relaxation": {"source": "a calculated one from the Materials Project", "space_group": "R-3", "cell": {"a": 5.893, "c": 15.22}, "sites": [["Lu", "6c", 0, 0, 0.1452], ["Bi", "6c", 0, 0, 0.3588], ["O", "18f", 0.0316, 0.2989, 0.7521]]}}, "notes_on_the_results": {"notes": ["Through its 6 O, Lu shares a face with 1 Bi, edges with 3 Lu, and corners with 9 Bi. Through its 6 O, Bi shares a face with 1 Lu, edges with 3 Bi, and corners with 9 Lu.", "Another structure of this formula, one built by analogy in space group C2/c, lies 38 meV per atom below the crystal. That structure has a formation energy of −2.541 eV per atom and 15.5 Å³ per atom, and is listed with 20 atoms in its primitive cell. On its own mesh of k-points, that structure's gap is 3.3 eV in r²SCAN.", "No moments survive from a start with parallel spins.", "The band gap is direct, at the zone-boundary point k = (0, 0, 1.5). Here k is in the reciprocal axes of the conventional cell.", "Without spin–orbit coupling, a wide gap in r²SCAN of an oxide of Bi is typically within about 10% of the measured edge of absorption."]}, "run_times": {"relaxation_and_ground_state": ["The learned potential PET-MAD, first guess at the structure, which DFT may not use (10 atoms): 13 s on 4 vCPUs (AMD EPYC).", "r²SCAN single point, 3 runs (10 atoms): from 5 s (50 k-points) to 11 s (320 k-points) on 4 vCPUs (AMD EPYC), summing to 24 s.", "r²SCAN relaxation (10 atoms, 4×4×4 k-mesh, 6 steps): 11 s on 4 vCPUs (AMD EPYC).", "r²SCAN single point with band energies, 3 runs (10 atoms, 4×4×4 k-mesh): from 6 s (bands at 12 k-points) to 15 s (bands at 82 k-points) on 4 vCPUs (AMD EPYC), summing to 28 s.", "r²SCAN+SOC single point with band energies (10 atoms, 50 k-points, bands at 10 k-points): 11 s on 4 vCPUs (AMD EPYC).", "r²SCAN+SOC single point with band energies (10 atoms, 50 k-points, with a search for the band edges over many further k-points): 18 s on 16 vCPUs (AMD EPYC).", "Together these used 11 vCPU-minutes."]}}